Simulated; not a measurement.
{"formula": "ScHfCoIr", "space_group": "F-43m", "property": "magnetic moments under pressure", "method": {"name": "r²SCAN, from cells of slightly less and more volume with the shape and atoms relaxed, at 0 K", "program": "dft", "known_error": "In our tests of r²SCAN on three strongly magnetic metals, the net moment's fall with pressure was within 12% of the measured one in two of them, but three times too small in YFe₂, and in 29 crystals whose d ln m/d ln V was 1 or more, another meta-GGA found no magnetic order in half, and typically differed by a factor of two in the rest."}, "notes": ["The values leave out spin–orbit coupling.", "The remaining notes are on the crystal's structure and ground state.", "r²SCAN can give a metal moments that are too large, or that the real one lacks, and can choose the wrong order."], "structure": {"cell": {"a": 6.416}, "sites": [["Sc", "4a", 0, 0, 0], ["Hf", "4b", 0.5, 0.5, 0.5], ["Co", "4c", 0.25, 0.25, 0.25], ["Ir", "4d", 0.75, 0.75, 0.75]], "relaxed_in": "r²SCAN", "starting_structure": "a calculated one from the Alexandria database"}, "values": {"log_moment_slope_with_log_volume": 1.19, "hydrostatic_bulk_modulus_GPa": 165}, "ground_state": {"method": "r²SCAN", "program": "dft", "energy_above_hull_meV_per_atom": 0, "magnetic_order": "ferromagnetic"}, "notes_on_the_results": {"notes": ["With 2% less and more volume (steps of 0.02 in ln V), and the shape and atoms relaxed, in the same magnetic order, the pressure changes by +3.45 and −3.17 GPa, which is a bulk modulus of 165 GPa.", "The integral of the spin density's size, which is 0.59 μB per atom, changes by −2.39% when squeezed and by +2.39% when stretched, so d ln m/d ln V is 1.19. The net moment changes by −0.003 and +0.003 μB per formula unit."]}, "run_times": {"this_property": ["r²SCAN relaxation in a fixed cell, 3 runs (4 atoms, 15×15×15 k-mesh, spin-polarised, 1 step): 7 to 8 s each on 16 vCPUs (AMD EPYC), summing to 23 s."]}}